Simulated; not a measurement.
{"formula": "NaBaIr", "space_group": "R-3m", "property": "Mössbauer parameters", "of": {"nucleus": "193Ir"}, "method": {"name": "r²SCAN", "program": "dft", "known_error": "These runs use the DFT code's usual PAW data, as the ground state did."}, "notes": ["The hyperfine field rests on the calculated magnetic order, leaves out its orbital and dipolar parts, which can be as large, and isn't given as a value. It has hardly been tested at this nucleus, and may be several times off.", "Spin–orbit coupling is left out, which can move the gradients at and beside Ir. In our tests it moved some heavy elements' by next to nothing, and Bi's in Bi₂Se₃ by over half.", "The gradients are those of the magnetic state, whose order, uneven filling of the orbitals or slight distortion can give a site a gradient or an asymmetry that the structure's symmetry forbids.", "The remaining notes are on the crystal's structure and ground state.", "The magnetic orders were compared without spin–orbit coupling, which is strong on Ir, and can change which is lowest."], "caution": "The crystal's structure or ground state is in some doubt; see the notes after the results.", "structure": {"cell": {"a": 4.367, "c": 43.43}, "sites": [["Na", "6c", 0, 0, 0.1989], ["Ba", "6c", 0, 0, 0.0492], ["Ir", "6c", 0, 0, 0.3333]], "relaxed_in": "r²SCAN", "starting_structure": "a calculated one from the Alexandria database"}, "values": {"sites": {"Ir": {"isomer_shift_mm_per_s": 2.31, "quadrupole_splitting_mm_per_s": 3.25, "Vzz_1e21_V_per_m2": 21.1, "asymmetry": 0, "Vzz_axis": "along c", "contact_hyperfine_field_T": null}}}, "ground_state": {"method": "r²SCAN", "program": "dft", "energy_above_hull_meV_per_atom": 24, "magnetic_order": "antiferromagnetic", "kind_of_order_is_decided_in_this_method": false}, "notes_on_the_results": {"notes": ["The parameters are for atoms at rest. Velocities are for the γ ray of 73 keV. The splitting has the sign of eQVzz, for the ground level's tabulated quadrupole moment Q of +751 mb (Stone, IAEA, INDC(NDS)-0833, 2021).", "At Ir the calculation gives a contact hyperfine field of size 1.7 T.", "By Löwdin's projections in the DFT code, Ir's d orbitals hold 7.96 electrons, and dxy + dx²−y² − (dxz + dyz)/2 − dz² is −0.24, with z along the axis of Vzz. These counts move charge from anions to cations, so they compare only between sites with like neighbours, and to about 0.03 electron. A positive imbalance makes Vzz more positive, but uneven p orbitals, which aren't counted, often outweigh it.", "The isomer shift is against Ir metal, from the density at the nucleus by a straight line that is fitted to the measured shifts of 7 sites. So few sites make the known error itself unsure, and five of them are complex ions, which we calculated in salts of our own choice.", "The remaining notes are on the crystal's structure and ground state.", "The magnetic order is undecided, since the lowest states are too close to rank with confidence. DFT often gives a metal weak moments that the real one lacks, so this one's may not be real."]}, "run_times": {"this_property": ["r²SCAN single point with electric field gradients (12 atoms, 484 k-points, spin-polarised): 38 s on 16 vCPUs (AMD EPYC).", "r²SCAN single point with electric field gradients on a coarser k-mesh as a check (12 atoms, 256 k-points, spin-polarised): 2.3 min on 4 vCPUs (Intel Xeon).", "r²SCAN single point (12 atoms, 256 k-points, spin-polarised): 51 s on 16 vCPUs (Intel Xeon).", "Together these used 33 vCPU-minutes."]}}